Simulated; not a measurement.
{"formula": "Sc6Ag5Ga", "space_group": "Cmmm", "property": "electric field gradients and quadrupole couplings", "method": {"name": "r²SCAN", "program": "dft", "known_error": "In our tests on 74 crystals, 83 quadrupole couplings of various elements lay typically 10% from the measured ones, and within 25% four times in five, though small ones can be far off."}, "notes": ["The gradients are for atoms at rest. Vzz is the tensor's principal value of largest size. A coupling is the size of eQVzz/h, for the isotope's tabulated quadrupole moment Q (Stone, IAEA, INDC(NDS)-0833, 2021). A site's number counts its element's sites in the structure's order."], "caution": "Some of these results are doubtful; see the notes after them.", "values": {"sites": {"Sc1": {"Vzz_1e21_V_per_m2": -0.18, "asymmetry": 0.43, "isotope": "45Sc", "quadrupole_coupling_size_MHz": 0.953, "highest_NQR_line_MHz": 0.201}, "Sc2": {"Vzz_1e21_V_per_m2": 0.15, "asymmetry": 0.44, "isotope": "45Sc", "quadrupole_coupling_size_MHz": 0.824, "highest_NQR_line_MHz": 0.173}, "Ag1": {"Vzz_1e21_V_per_m2": -0.48, "asymmetry": 0.81}, "Ag2": {"Vzz_1e21_V_per_m2": null}, "Ag3": {"Vzz_1e21_V_per_m2": null}, "Ga": {"Vzz_1e21_V_per_m2": -0.57, "asymmetry": 0.61, "Vzz_axis": "along c", "isotope": "69Ga", "quadrupole_coupling_size_MHz": 2.34, "highest_NQR_line_MHz": 1.24}}}, "structure": {"cell": {"a": 4.812, "b": 14.45, "c": 6.818}, "sites": [["Sc", "4k", 0, 0, 0.2531], ["Sc", "8n", 0, 0.3348, 0.2509], ["Ag", "2b", 0.5, 0, 0], ["Ag", "4i", 0, 0.1674, 0], ["Ag", "4j", 0, 0.1678, 0.5], ["Ga", "2c", 0.5, 0, 0.5]], "relaxed_in": "r²SCAN", "starting_structure": "a calculated one from the Alexandria database"}, "ground_state": {"method": "r²SCAN", "program": "dft", "energy_above_hull_meV_per_atom": 5, "magnetic_order": "none"}, "notes_on_the_results": {"notes": ["In 10²¹ V/m², Vzz comes out as +0.14 (asymmetry 0.79) at Ag2 and −0.68 (asymmetry 0.37) at Ag3. That isn't given as a value, since it changes much with the k-points.", "At Ga, a coarser mesh of k-points changes the gradient by 9%.", "By Löwdin's projections, Ga's p orbital along the axis of Vzz holds 1.04 electrons, and the two across it 1.05 each on average. These counts move charge from anions to cations, so they compare only between sites with like neighbours, and to about 0.03 electron. In our tests an imbalance of under 0.2 electron followed the gradient poorly.", "At Sc1, Sc2 and Ag1, a coarser mesh of k-points may change the gradient by up to a quarter, or by 0.04 × 10²¹ V/m² where it is small.", "Where the asymmetry is near 1, Vzz's sign and axis say little."]}, "run_times": {"this_property": ["r²SCAN single point with electric field gradients, 2 runs (12 atoms): 13 s (420 k-points) and 26 s (900 k-points) on 16 vCPUs (AMD EPYC).", "r²SCAN single point (12 atoms, 420 k-points): 10 s on 16 vCPUs (AMD EPYC).", "Together these used 13 vCPU-minutes."]}}